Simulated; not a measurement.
{"formula": "Ge3SiO8", "space_group": "P3_221", "property": "point defect", "of": {"defect": "O vacancy", "site": ["O", "6c", 0.1943, 0.5485, 0.9233]}, "method": {"name": "HSE06 supercell at one k-point, with the atoms relaxed from where r²SCAN left them after a search in PBEsol, and corrected for its size, with r²SCAN's changes of energy in a larger supercell of 144 atoms", "program": "VASP 6.6.1, with our DFT code for the band gap and the permittivities, and pydefect 0.10.1 for the correction", "known_error": "Seven anion vacancies' levels were 0.5 eV from measured ones on average; those tests had no larger supercell and no relaxation in the hybrid."}, "notes": ["Only the nearest neighbours are listed, so longer bonds may be left out. An element's sites are numbered in the order in which the structure lists them.", "The remaining notes are on the crystal's structure and ground state.", "The gap in r²SCAN is typically 20 to 30% too narrow, by our tests."], "caution": "Some of these results are doubtful; see the notes after them.", "values": {"host_band_gap_eV": 5.94, "stable_charges": [2, 0, -1], "further_charges_may_be_stable": true, "transition_levels": [{"charges": "+2/0", "above_valence_band_eV": 2.19, "below_conduction_band_eV": 3.75}, {"charges": "0/-1", "above_valence_band_eV": 5.61, "below_conduction_band_eV": 0.33}], "capture_of_a_carrier": {"charge_before": -1, "captures": "hole", "zero_phonon_line_eV": 5.61, "relaxation_energy_eV": 1.34, "mean_phonon_energy_meV": 65, "huang_rhys_factor": null, "classical_barrier_to_nonradiative_capture_eV": 3.4, "emission_peak_if_radiative_eV": 4.27, "emission_width_at_300_K_eV": 0.75}}, "structure": {"cell": {"a": 9.944, "c": 5.6}, "sites": [["Ge", "3a", 0.2703, 0, "2/3"], ["Ge", "6c", 0.2274, 0.73, 0.0142], ["Si", "3a", 0.7774, 0, "2/3"], ["O", "6c", 0.0523, 0.7101, 0.109], ["O", "6c", 0.0579, 0.1987, 0.0944], ["O", "6c", 0.1476, 0.4494, 0.4339], ["O", "6c", 0.1943, 0.5485, 0.9233]], "relaxed_in": "r²SCAN", "starting_structure": "an ordered model of a disordered alloy, made by putting other elements into a structure from the Materials Project or the Crystallography Open Database and relaxing it with the learned potential PET-OMat"}, "ground_state": {"method": "r²SCAN", "program": "our DFT code", "energy_above_hull_meV_per_atom": 51, "magnetic_order": "none"}, "notes_on_the_results": {"notes": ["Charges from +2 to −2 were calculated, in a supercell of 72 atoms whose images lie 9.9 Å apart. There, at one mean-value k-point, away from Γ, VASP relaxed 30 defect structures with PBEsol, and then, with r²SCAN, the best at each charge that the defect held. A relaxation stops, often at its first step in the second functional, once it is predicted to gain under 4 meV more in the first or 8 meV in the second, and that gain is counted. One that runs out of steps may have up to 50 meV left. The size correction (after Kumagai and Oba) uses a static permittivity of 5.5 to 5.7 by axis. Each of three sites of O had its own search through the charges. The numbers here are for the site O4, on which the defect costs least in r²SCAN, to within 0.1 eV, in mid-gap. Of the four sites that O has, only three were calculated.", "VASP then relaxed the perfect cell and five of the defect's structures in HSE06, on the same lattice. The perfect cell's atoms moved by up to 0.02 Å, which gained 0.06 eV, and the defect's structures were given the same moves beforehand. The valence-band top is the perfect cell's highest level, moved by r²SCAN's step from its k-point to the true top. The gap of 5.94 eV is HSE06's by our DFT code on r²SCAN's structure, plus the 0.09 eV by which relaxing widened it at the cell's k-point.", "With r²SCAN, VASP also relaxed the states that are stable or nearly so in a larger supercell, of 144 atoms whose images lie 11.4 Å apart, and corrected them likewise. That changed their energies by +0.28 eV at +2, −0.01 eV at +1, 0.00 eV at 0, +0.01 eV at −1 and +0.05 eV at −2. HSE06 wasn't run in that cell, and its energies at those charges are given the same changes. A still larger cell might move a level by up to as much again, either way.", "As the Fermi level rises through the gap, the defect's charge goes from +2 to 0, then −1. (+2/0) lies 2.19 eV above the valence-band top and 3.75 eV below the conduction-band bottom. It takes more than one electron at once (negative U), and there the charge +1 lies 1.21 eV higher. (0/−1) lies 5.61 eV above the valence-band top and 0.33 eV below the conduction-band bottom.", "Counting from the valence-band top, the study from r²SCAN's energies, in HSE06's gap of 5.85 eV on r²SCAN's structure, has (+2/0) at 2.15 eV; (0/−1) at 5.42 eV.", "At a charge of +2, one Ge atom nearby moves 1.4 Å away from the site, and then has 4 O at 1.73 to 1.95 Å, while one other Ge atom moves 1.1 Å away from the site. At a charge of 0, its 2 nearest Ge (at first 1.74 Å away) move about 0.25 Å inwards. At a charge of −1, with one unpaired electron and 57% of the atoms' spin on two Ge, its 2 nearest Ge (at first 1.74 Å away) move about 0.2 Å inwards.", "The defect's own relaxation in HSE06 gained 0.03 eV at +2, 0.05 eV at +1, 0.01 eV at 0, 0.02 eV at −1 and 0.03 eV at −2.", "At a charge of −1 the defect can capture a hole from the valence-band top, which frees 5.61 eV. The atoms then move, by 4.9 amu^½ Å in mass-weighted distance, and give 1.34 eV to phonons, so the emission peaks at 4.27 eV. Of that relaxation, 0.32 eV is the correction for the cell's size, mostly for the ions' polarisation beyond it. The motion and its forces are only those within the cell. By the forces that set off that motion, the phonons' mean energy is 65 meV, and so the Huang–Rhys factor is 21. That makes the band 0.69 eV wide at half its height in the cold, and 0.75 eV at 300 K. The two states' parabolas cross 3.4 eV up, which is the classical barrier to capture without light. Any error in HSE06's gap passes into these energies. Stiff modes rule the phonons' mean energy, and far softer ones the atoms' motion, so that Huang–Rhys factor can't be trusted. In our one test, HSE06 put the emission of C in GaN 0.6 eV too low.", "The levels on the other sites are only for information, and are from r²SCAN's energies in the first supercell, counted from HSE06's valence-band top. On O1 it costs 0.92 eV more in mid-gap, and has (+2/0) at 2.71 eV. On O2 it costs 1.12 eV more in mid-gap, and has (+2/0) at 2.78 eV. Another site is within 0.1 eV of the cheapest somewhere in the gap, and its donor, acceptor and deepest levels may differ from the reported site's by over 0.25 eV, so the real crystal may have both sites' levels.", "HSE06 often makes so wide a gap too narrow, by a few tenths of an eV or, in the widest, by over 2 eV, so levels may lie further from one edge or both than is given, and one just inside the true gap may be missed."]}, "run_times": {"this_property": ["Our DFT code, r²SCAN single point (36 atoms, 36 k-points): 34 s on 4 vCPUs (Intel Xeon 6975P-C).", "Our DFT code, HSE06 single point with band energies (36 atoms, 16 k-points, bands at 2 k-points): 92 s on 16 vCPUs (AMD EPYC).", "Our DFT code, r²SCAN single point with band energies (36 atoms, 36 k-points, bands at 4 k-points): 26 s on 4 vCPUs (AMD EPYC).", "Our DFT code, r²SCAN DFPT Γ-point phonons, permittivity and Born charges with their ground state (36 atoms, 36 k-points, further k-points of its own for the field's response): 3.3 min on 16 vCPUs (AMD EPYC).", "pydefect, finite-size charge corrections, 35 runs: 2 to 4 s each on 4 vCPUs, summing to 83 s.", "Its runs, timed or not, include those on the perfect crystal, and the semilocal search for the defect's structures."]}}